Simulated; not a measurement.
{"formula": "Sr3PtGe3", "space_group": "C2/m", "property": "electric field gradients and quadrupole couplings", "method": {"name": "r²SCAN", "program": "dft", "known_error": "These runs use's own PAW data, which differ from the ground state's."}, "notes": ["The gradients are for atoms at rest. Vzz is the tensor's principal value of largest size. A coupling is the size of eQVzz/h, for the isotope's tabulated quadrupole moment Q (Stone, IAEA, INDC(NDS)-0833, 2021). A site's number counts its element's sites in the structure's order.", "Spin–orbit coupling is left out, which can move the gradients at and beside Pt. In our tests it moved some heavy elements' by next to nothing, and Bi's in Bi₂Se₃ by over half.", "We haven't compared a gradient at Pt with measurement, so the known error doesn't cover it."], "caution": "Some of these results are doubtful; see the notes after them.", "values": {"sites": {"Sr1": {"Vzz_1e21_V_per_m2": -2.86, "asymmetry": 0.44, "isotope": "87Sr", "quadrupole_coupling_size_MHz": 21.1, "highest_NQR_line_MHz": 3.46}, "Sr2": {"Vzz_1e21_V_per_m2": -2.09, "asymmetry": 0.17, "isotope": "87Sr", "quadrupole_coupling_size_MHz": 15.4, "highest_NQR_line_MHz": 2.57}, "Sr3": {"Vzz_1e21_V_per_m2": -2.5, "asymmetry": 0.69, "isotope": "87Sr", "quadrupole_coupling_size_MHz": 18.5, "highest_NQR_line_MHz": 2.95}, "Pt": {"Vzz_1e21_V_per_m2": 15.2, "asymmetry": 0.07, "Vzz_axis": "towards a neighbouring Ge"}, "Ge1": {"Vzz_1e21_V_per_m2": 9.99, "asymmetry": 0.45, "isotope": "73Ge", "quadrupole_coupling_size_MHz": 47.4, "highest_NQR_line_MHz": 7.76}, "Ge2": {"Vzz_1e21_V_per_m2": -10.1, "asymmetry": 0.97, "isotope": "73Ge", "quadrupole_coupling_size_MHz": 48.0, "highest_NQR_line_MHz": 7.36}, "Ge3": {"Vzz_1e21_V_per_m2": 10.9, "asymmetry": 0.56, "isotope": "73Ge", "quadrupole_coupling_size_MHz": 51.5, "highest_NQR_line_MHz": 8.37}}}, "structure": {"cell": {"a": 11.485, "b": 4.572, "c": 14.802, "beta": 110.27}, "sites": [["Sr", "4i", 0.027, 0, 0.3844], ["Sr", "4i", 0.1023, 0, 0.921], ["Sr", "4i", 0.2417, 0, 0.2308], ["Pt", "4i", 0.2563, 0, 0.6078], ["Ge", "4i", 0.3336, 0, 0.4588], ["Ge", "4i", 0.3988, 0, 0.9238], ["Ge", "4i", 0.4561, 0, 0.766]], "relaxed_in": "r²SCAN", "starting_structure": "a calculated one from the Alexandria database"}, "ground_state": {"method": "r²SCAN", "program": "dft", "energy_above_hull_meV_per_atom": 57, "magnetic_order": "none"}, "notes_on_the_results": {"notes": ["By Löwdin's projections in the DFT code, Pt's d orbitals hold 8.98 electrons, and dxy + dx²−y² − (dxz + dyz)/2 − dz² is −0.03, with z along the axis of Vzz. These counts move charge from anions to cations, so they compare only between sites with like neighbours, and to about 0.03 electron. A positive imbalance makes Vzz more positive, but uneven p orbitals, which aren't counted, often outweigh it.", "The gradient at Pt is what is left of large parts that cancel.", "At Sr1, Sr2, Sr3, Ge1, Ge2 and Ge3, a coarser mesh of k-points may change the gradient by up to a quarter, or by 0.04 × 10²¹ V/m² where it is small.", "Where the asymmetry is near 1, Vzz's sign and axis say little."]}, "run_times": {"this_property": ["r²SCAN single point with electric field gradients (14 atoms, 576 k-points): 92 s on 16 vCPUs (Intel Xeon).", "r²SCAN single point with electric field gradients on a coarser k-mesh as a check (14 atoms, 288 k-points): 3.0 min on 4 vCPUs (Intel Xeon).", "r²SCAN single point (14 atoms, 288 k-points): 24 s on 16 vCPUs (AMD EPYC).", "Together these used 43 vCPU-minutes."]}}